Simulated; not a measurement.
{"formula": "Na8Fe2O7", "space_group": "P2_1/c", "property": "band gap", "method": {"name": "HSE06, without phonons or spin–orbit coupling", "program": "dft", "known_error": "In our tests on 44 magnetic insulators of 3d metals, HSE06 missed the measured gap, mostly an edge of absorption, by 0.7 eV on average, and was usually too wide."}, "notes": ["Whether the gap is direct is judged in the zone of the magnetic cell, which is twice as large as the crystal's primitive cell and folds its bands.", "Excitations within a partly filled d shell can absorb light far below this gap.", "The remaining notes are on the crystal's structure and ground state.", "r²SCAN+U can choose the wrong magnetic order, or give one to a crystal that really has none."], "values": {"band_gap_eV": 3.48, "gap_type": "direct", "least_direct_gap_eV": 3.48, "sizes_of_the_largest_moments_within_atomic_spheres_μB": {"Fe": 3.75, "O": 0.2}}, "structure": {"cell": {"a": 8.669, "b": 10.935, "c": 10.035, "beta": 107.72}, "sites": [["Na", "4e", -0.0007, 0.2322, 0.1274], ["Na", "4e", 0.067, 0.0261, 0.644], ["Na", "4e", 0.1608, 0.5045, 0.4847], ["Na", "4e", 0.2131, 0.2496, 0.9295], ["Na", "4e", 0.2426, 0.5521, 0.7905], ["Na", "4e", 0.3824, 0.025, 0.579], ["Na", "4e", 0.3955, 0.7404, 0.468], ["Na", "4e", 0.4126, 0.0367, 0.8563], ["Fe", "4e", 0.1926, 0.7177, 0.1538], ["Fe", "4e", 0.4067, 0.204, 0.2261], ["O", "4e", 0.0413, 0.6502, 0.6063], ["O", "4e", 0.1726, 0.6153, 0.9965], ["O", "4e", 0.1793, 0.619, 0.3028], ["O", "4e", 0.2467, 0.1746, 0.6824], ["O", "4e", 0.3939, 0.1105, 0.0658], ["O", "4e", 0.3973, 0.6985, 0.7173], ["O", "4e", 0.3971, 0.1119, 0.3811]], "relaxed_in": "r²SCAN+U (U = 2.5 eV on Fe)", "starting_structure": "a measured one from the Crystallography Open Database"}, "ground_state": {"method": "r²SCAN+U", "program": "dft", "energy_above_hull_meV_per_atom": 0, "band_gap_eV": 2.52, "magnetic_order": "antiferromagnetic"}, "run_times": {"this_property": ["HSE06 single point with band energies (136 atoms, 4 k-points, bands at 1 k-point, spin-polarised): 4.3 min on 32 vCPUs (Intel Xeon)."]}}